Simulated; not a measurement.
{"formula": "SnP2Se3S3", "space_group": "R3", "property": "Raman spectrum", "method": {"name": "harmonic modes at Γ, from force constants by displacements in r²SCAN+rVV10, and Born charges and Raman tensors by perturbation theory in r²SCAN, with Placzek's formula for a powder's areas at 532 nm and 300 K, off resonance", "program": "The DFT code, with our own scripts for the modes, their symmetries and their areas", "known_error": "In our tests on 40 insulators, half of 110 measured Raman lines were met within 1.4%, and nine in ten within 7%; the line of largest area was the one that is measured strongest in 8 of 10 crystals (whose spectra we took from memory), and no efficiency was set against a measured one."}, "notes": ["Strongest means of largest area. Widths aren't calculated, and a narrow line may stand taller.", "Only a few kinds of bond are examined in naming a mode's motion, so it may also stretch others.", "Stability away from Γ wasn't calculated.", "The values leave out spin–orbit coupling."], "caution": "Some of these results are doubtful; see the notes after them.", "values": {"lines_allowed_by_symmetry": 16, "strongest_line_cm-1": 188, "strongest_line_percent_of_area": 35, "strongest_line_efficiency_1e-9_per_cm_per_sr": 11000, "total_efficiency_1e-9_per_cm_per_sr": 31000, "lines": [{"frequency_cm-1": 66, "symmetry": "E", "area_percent_of_strongest": 4, "kinetic_energy_and_motion": "Se 77%; turns P₂Se₃S₃ groups"}, {"frequency_cm-1": 80, "symmetry": "A", "area_percent_of_strongest": 46, "kinetic_energy_and_motion": "Se 79%, Sn 15%; turns P₂Se₃S₃ groups"}, {"frequency_cm-1": 111, "symmetry": "E", "area_percent_of_strongest": 8, "kinetic_energy_and_motion": "S 56%, Se 27%; bends P₂Se₃S₃ groups"}, {"frequency_cm-1": 112, "symmetry": "A", "area_percent_of_strongest": 42, "kinetic_energy_and_motion": "S 58%, Se 20%; bends P₂Se₃S₃ groups"}, {"frequency_cm-1": 131, "symmetry": "E", "area_percent_of_strongest": 9, "kinetic_energy_and_motion": "Sn 41%, Se 41%"}, {"frequency_cm-1": 148, "symmetry": "A", "area_percent_of_strongest": 9, "kinetic_energy_and_motion": "S 38%, P 24%, Sn 20%"}, {"frequency_cm-1": 167, "symmetry": "E", "area_percent_of_strongest": 14, "kinetic_energy_and_motion": "Se 69%, S 21%; bends P₂Se₃S₃ groups"}, {"frequency_cm-1": 188, "symmetry": "A", "area_percent_of_strongest": 100, "kinetic_energy_and_motion": "Se 62%, S 21%; bends P₂Se₃S₃ groups"}, {"frequency_cm-1": 195, "symmetry": "E", "area_percent_of_strongest": 4, "kinetic_energy_and_motion": "S 54%, Se 20%, P 16%; bends P₂Se₃S₃ groups"}, {"frequency_cm-1": 236, "symmetry": "A", "area_percent_of_strongest": 39, "kinetic_energy_and_motion": "Se 63%, S 22%"}, {"frequency_cm-1": 270, "symmetry": "E", "area_percent_of_strongest": 2, "kinetic_energy_and_motion": "S 89%; bends P₂Se₃S₃ groups"}, {"frequency_cm-1": 323, "symmetry": "A", "area_percent_of_strongest": 4, "kinetic_energy_and_motion": "S 57%, P 24%; stretches Sn–S"}, {"frequency_cm-1": 399, "symmetry": "A", "area_percent_of_strongest": 4, "kinetic_energy_and_motion": "S 56%, P 39%"}, {"frequency_cm-1": 451, "symmetry": "E", "area_percent_of_strongest": 2, "kinetic_energy_and_motion": "P 81%, Se 18%; stretches P–Se antisymmetrically"}, {"frequency_cm-1": 516, "symmetry": "A", "area_percent_of_strongest": 2, "kinetic_energy_and_motion": "P 76%, S 23%"}, {"frequency_cm-1": 543, "symmetry": "E", "area_percent_of_strongest": "<1", "kinetic_energy_and_motion": "P 62%, S 38%; stretches P–S antisymmetrically"}], "optical_modes_by_where_symmetry_allows_them": {"Raman and infrared": "8A + 8E"}, "mean_electronic_permittivity": 7.41}, "structure": {"cell": {"a": 6.201, "c": 19.851}, "sites": [["Sn", "3a", 0, 0, 0], ["P", "3a", 0, 0, 0.2784], ["P", "3a", 0, 0, 0.3908], ["Se", "9b", 0.002, 0.3275, 0.7542], ["S", "9b", 0.0284, 0.6873, 0.917]], "relaxed_in": "r²SCAN+rVV10", "starting_structure": "a calculated one, made by putting other elements into a structure from the Materials Project or the Crystallography Open Database and relaxing it with the learned potential PET-OMat"}, "ground_state": {"method": "r²SCAN+rVV10", "program": "dft", "energy_above_hull_meV_per_atom": 8, "magnetic_order": "none"}, "notes_on_the_results": {"notes": ["In the vibration at 188 cm⁻¹, with the largest move of an atom taken as 0.1 Å, the first-order changes of length include +0.02 Å for P–Se (2.18 Å long), −0.05 Å for P–P (2.23 Å long), −0.04 Å for Sn–S (2.62 Å long) and −0.14 Å for Sn–Se (2.71 Å long).", "With a least direct gap of only 1.20 eV in r²SCAN+rVV10, the Raman strengths are rough, and in our test a gap of 1.2 eV gave ZnO the wrong strongest line. They grow fast as a gap narrows, so any error in the gap shows in them, and a laser of 2.33 eV that is near the real gap, or above it, gives other strengths, by resonance.", "Polar modes are given at their transverse frequencies, with only the Raman area that is scattered within about 15 cm⁻¹ of those. Their longitudinal and oblique waves scatter at other frequencies, up to 558 cm⁻¹, and are left out of the lines, the total and the shares.", "The remaining notes are on the crystal's structure and ground state.", "At its size, the gap in r²SCAN+rVV10 is typically 20 to 40% too narrow, by our tests, and can be under half the real one."]}, "run_times": {"this_property": ["r²SCAN+rVV10 finite-difference Γ-point phonons with their ground state (9 atoms, 100 k-points): 84 s on 16 vCPUs (AMD EPYC).", "r²SCAN DFPT permittivity and Born charges with their ground state (9 atoms, 100 k-points, further k-points of its own for the field's response): 6.2 min on 4 vCPUs (AMD EPYC 7R32).", "r²SCAN DFPT Raman tensors and χ⁽²⁾ with their ground state (9 atoms, 4×4×4 k-mesh, 8×8×8 k-mesh for the density and further k-points of its own for the field's response): 9.9 min on 16 vCPUs (AMD EPYC).", "Together these used 3.4 vCPU-hours."]}}